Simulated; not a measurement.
{"formula": "Ge", "space_group": "Fd-3m", "property": "point defect", "of": {"defect": "K on Ge's site"}, "method": {"name": "r²SCAN supercell at one k-point, searched from several starting structures in PBEsol, corrected for its size, and set against HSE06's band edges, with the energies of the states that are stable or nearly so from a larger supercell of 128 atoms", "program": "VASP 6.6.1, with our DFT code for the band edges and the permittivity, and pydefect 0.10.1 for the correction", "known_error": "This sort of defect wasn't checked systematically, but donors' levels deeper than 0.1 eV were 0.4 eV from measured ones on average, and anion vacancies' 0.6 eV; formation energies were 0.5 eV off for Schottky and Frenkel pairs, nearly all in halides, and a like calculation of neutral oxygen vacancies was 0.8 eV off; those tests had no larger supercell. This method failed a later check on impurities in Ge, which was that check's only host with a gap under 1 eV. It missed 7 of 21 measured levels, and we allowed at most a fifth. With each missed one put at a band edge, it was off by 24% of the gap on average, and a guess of mid-gap by 23%. That leaves out 9 more, which it hadn't settled or hadn't been run for."}, "caution": "Some of these results are doubtful; see the notes after them.", "structure": {"origin_choice": 2, "cell": {"a": 5.673}, "sites": [["Ge", "8a", 0.125, 0.125, 0.125]], "relaxed_in": "r²SCAN", "starting_structure": "a measured one from the Crystallography Open Database"}, "values": {"host_band_gap_eV": 0.77, "stable_charges": [0, -1, -2], "further_charges_may_be_stable": true, "transition_levels": [{"charges": "0/-1", "above_valence_band_eV": 0.01, "below_conduction_band_eV": 0.75, "kind": "shallow acceptor"}, {"charges": "-1/-2", "above_valence_band_eV": 0.68, "below_conduction_band_eV": 0.08}], "formation_energy_with_fermi_level_at_valence_band_top_eV": {"0": 4.19, "-1": 4.2, "-2": 4.89, "-3": 5.7}, "formation_energy_with_fermi_level_in_mid_gap_eV": 3.82, "growth_for_these_energies": {"favours_the_defect": "most", "chemical_potentials_from_elements_at_0_K_eV": {"K": -0.58, "Ge": 0.0}, "in_equilibrium_with": ["elemental Ge", "solid KGe from the Materials Project"]}, "unpaired_electrons": {"-1": 0, "-2": 1}}, "ground_state": {"method": "r²SCAN", "program": "our DFT code", "energy_above_hull_meV_per_atom": 0, "magnetic_order": "none"}, "notes_on_the_results": {"notes": ["Charges from −1 to −3 were calculated, in a supercell of 54 atoms whose images lie 12.0 Å apart. There, at one mean-value k-point, away from Γ, VASP relaxed ten defect structures with PBEsol, and then, with r²SCAN, the best at each charge that the defect held. A relaxation stops, often at its first step in the second functional, once it is predicted to gain under 4 meV more in the first or 8 meV in the second, and that gain is counted. One that runs out of steps may have up to 50 meV left. The size correction (after Kumagai and Oba) uses a static permittivity of 17.5. Across a direct gap of only 0.37 eV that permittivity may be too large, and so the correction too small.", "Aligned by the mean electrostatic potential, HSE06's valence-band top lies 0.12 eV below r²SCAN's, and its conduction-band bottom 0.24 eV above r²SCAN's, whose gap is 0.41 eV with the supercell's settings. Unless it is said below, a deep level stays put while those edges move, so its depth changes by that edge's shift.", "With r²SCAN, VASP also relaxed the states that are stable or nearly so in a larger supercell, of 128 atoms whose images lie 16.0 Å apart, and corrected them likewise. That changed their energies by +0.49 eV at −1, +0.28 eV at −2 and +0.17 eV at −3. The results include those changes, while the structures and any other state's energy are the first cell's. Counting from the valence-band top, the first cell alone gave (0/−1) shallow, about 0.012 eV from the valence-band top by a hydrogen-like model. A still larger cell might move (−1/−2) and the formation energy by up to as much again, either way.", "The level (0/−1) is shallow: no supercell had that charge, and a hydrogen-like model with a calculated band mass of 0.27 free-electron masses binds it by roughly 0.012 eV.", "At a charge of −2, with one unpaired electron and 54% of the atoms' spin on four Ge and one K, it has 6 Ge at 2.79 to 3.14 Å, where Ge had 4 Ge at 2.46 Å, and lies 1.4 Å off the site, and one Ge atom has moved 1.5 Å away from the defect's site. At a charge of −1, it has 9 Ge at 2.80 to 3.41 Å, where Ge had 4 Ge at 2.46 Å, and lies 1.5 Å off the site, and one Ge atom has moved 1.3 Å away from the defect's site.", "At a charge of −3 it or the atoms near it can rearrange, but the best such structure that was found misses being stable by 0.04 eV where it comes nearest: it has 7 Ge at 2.85 to 3.29 Å, where Ge had 4 Ge at 2.46 Å, and lies 1.4 Å off the site, and one Ge atom has moved 1.7 Å away from the defect's site.", "These energies put the crystal 1 meV per atom above its competing phases of other formulas, which is within the functional's error, so it is taken as level with them, which narrows the chemical potentials' range or fixes them.", "No run was made at a charge of 0, so a deeper state there isn't ruled out. No run was made at a positive charge, since the search stops where PBEsol shows no level of the defect's own for more holes, so such a state isn't ruled out. That near the conduction-band bottom, and at so high a charge, (−1/−2) may not lie in the gap at all, given the error of the correction for the cell's size.", "The supercell's shape and volume were held, and the strain around this K reaches its images, so the formation energies may be too high or too low.", "The level (−1/−2) lies inside r²SCAN's own conduction band, and would leave the gap if it moved with that edge to HSE06's. Only the nearest neighbours are listed, so longer bonds may be left out.", "The functionals r²SCAN, HSE06 and DD-RSH-CAM agree that this defect can turn negative (an acceptor level), but not on its charges: in r²SCAN it is stable at a charge of 0, −1 and −2; in HSE06 and DD-RSH-CAM at 0 and −1. A level counts here however deep it is, and needn't dope the crystal. Further charges may be stable in each. The one level that can be compared is (0/−1): r²SCAN, HSE06 and DD-RSH-CAM make it shallow by the same hydrogen-like model, and differ by under 1% of the gap. These results aren't independent: each hybrid starts from r²SCAN's structures and spins and tries no other charge, and r²SCAN takes HSE06's band edges.", "Across a series of dopants on Ge's site in this crystal, r²SCAN, HSE06 and DD-RSH-CAM mostly agree on the trend of the levels that all three give as values. Among 17 dopants, 51 pairs of those levels have the same charges and lie at least 5% of the gap apart in some functional, and all three put 48 of these pairs in the same order. That leaves out any level that one of them doesn't settle, on which they may agree less. On whether a dopant can turn positive, negative, both or neither anywhere in the gap, they agree for 21 of the 24 whose stable charges all three give.", "The remaining notes are on the crystal's structure and ground state.", "In r²SCAN, a gap as narrow as this crystal's is often half the real one, or less."]}, "run_times": {"this_property": ["Our DFT code, r²SCAN single point (2 atoms, 6×6×6 k-mesh): 4 s on 4 vCPUs (Intel Xeon).", "Our DFT code, HSE06 single point with band energies (2 atoms, 7×7×7 k-mesh, bands at 3 k-points): 10 s on 16 vCPUs (AMD EPYC).", "Our DFT code, r²SCAN single point with band energies (2 atoms, 7×7×7 k-mesh, bands at 4 k-points): 5 s on 4 vCPUs (Intel Xeon).", "Our DFT code, r²SCAN DFPT Γ-point phonons, permittivity and Born charges with their ground state (2 atoms, 9×9×9 k-mesh, further k-points of its own for the field's response): 20 s on 4 vCPUs (Intel Xeon).", "pydefect, finite-size charge corrections, 16 runs: 2 to 3 s each on 4 vCPUs (AMD EPYC), summing to 45 s.", "Its runs, timed or not, include those on the perfect crystal, and any on an element, but not those behind its hull of competing phases."]}}